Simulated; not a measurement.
{"formula": "Sc4InAl3", "space_group": "Pmma", "property": "orbital make-up of the electronic states", "method": {"name": "r²SCAN, with Löwdin's projections of the states", "program": "our DFT code", "known_error": "In our tests on 61 crystals, our DFT code and VASP agreed within 0.05 eV on a centre and 1 point on a share nine times in ten, but another choice of orbitals often changes a share by 10 to 60% of itself, and typically moves a centre by 0.1 eV, or by 0.3 for an early metal's d and 0.7 for a metal's p."}, "notes": ["Our DFT code projects the states on free atoms' orbitals, made orthogonal by Löwdin's method, and our own script averages over energy, so counts and shares are approximate.", "A shell's centre is the mean energy of the middle 80% of its filled states, over all its element's atoms, and its marks are the means around their 10% and 90% points. Its count includes its share of the bonds, so a formally empty shell has one too.", "Energies are from the Fermi level, and states are counted down to −17 eV. A shell may have gaps between its marks, so its centre is a mean and needn't be a level. Weight in a distant band can pull a mark far out, and the centre too.", "Densities of states are of both spins, and are converged to about 5%, except beside narrow peaks and in dips. Those at the Fermi level are averaged over about 0.1 eV, so beside a steep edge they take in its tail.", "The rest of the states lies in shells that aren't named, such as most elements' outer s, or in no orbital, as between the atoms. Most metals' empty p shells aren't projected on, so their neighbours' counts and shares take in part of that weight.", "The d shell of Sc is wide enough to take in part of the neighbours' states, so its weight in the filled states and at the Fermi level can be too high.", "These states are calculated without spin–orbit coupling, which would split In 5p."], "caution": "The crystal's structure or ground state is in some doubt; see the notes after the results.", "structure": {"cell": {"a": 9.908, "b": 6.269, "c": 5.163}, "sites": [["Sc", "4g", 0, 0.2554, 0], ["Sc", "4k", 0.25, 0.2548, 0.3736], ["In", "2c", 0, 0, 0.5], ["Al", "2d", 0, 0.5, 0.5], ["Al", "2e", 0.25, 0, 0.8678], ["Al", "2f", 0.25, 0.5, 0.8593]], "relaxed_in": "r²SCAN", "starting_structure": "a calculated one from the Alexandria database"}, "values": {"filled_shells": {"Sc 3d": {"electrons_per_atom": 1.9, "centre_eV": -1.69, "lower_mark_eV": -4.7, "upper_mark_eV": -0.3}, "In 5s": {"electrons_per_atom": 1.1, "centre_eV": -6.32, "lower_mark_eV": -8.1, "upper_mark_eV": -3.1}, "In 5p": {"electrons_per_atom": 2.5, "centre_eV": -2.81, "lower_mark_eV": -6.1, "upper_mark_eV": -1.0}, "Al 3p": {"electrons_per_atom": 2.4, "centre_eV": -2.63, "lower_mark_eV": -6.0, "upper_mark_eV": -0.9}}, "states_at_the_fermi_level_per_eV_per_atom": 0.45, "mean_states_per_eV_per_atom_in_ranges_from_the_fermi_level": {"−1.5 to 0 eV": 0.55, "−0.3 to 0 eV": 0.48, "0 to 0.3 eV": 0.7, "0 to 1.5 eV": 0.88}, "shares_at_the_fermi_level_percent": {"Sc 3d": 73, "Al 3p": 13, "In 5p": 3, "the rest": 10}, "states_at_the_fermi_level_per_eV_per_atom_of_its_element": {"Sc 3d": 0.67, "In 5s": 0.011, "In 5p": 0.1, "Al 3p": 0.16}}, "ground_state": {"method": "r²SCAN", "program": "our DFT code", "energy_above_hull_meV_per_atom": 28, "magnetic_order": "antiferromagnetic"}, "notes_on_the_results": {"notes": ["Within 1.5 eV of the Fermi level the density of states, per eV and atom and averaged over about 0.1 eV, is highest (1.07) at +0.40 eV. Within 1.5 eV of the Fermi level it is lowest (0.42) at −0.10 eV.", "The remaining notes are on the crystal's structure and ground state.", "DFT often gives a metal weak moments that the real one lacks, so this one's may not be real."]}, "run_times": {"this_property": ["Our DFT code, r²SCAN single point with density of states (16 atoms, 168 k-points, 1,001-point k-mesh for the density of states, spin-polarised): 2.4 min on 16 vCPUs (AMD EPYC)."]}}